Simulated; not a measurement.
{"material": "amorphous SiO₂/largely crystalline HfO₂ with an oxide layer of Ho, at 10.9×10¹⁴ cations/cm²", "family": "thinner and thicker dipole layers between amorphous silica and largely crystalline hafnia", "design": {"dopant": "Ho", "codopant": null, "share": 50, "cations": 12}, "added_cations_1e14_per_cm2": {"Ho": 10.88}, "method": "Learned potentials made this structure. NEP89 quenched the two films, and PET-MAD relaxed them, and then, with every mass set to 25 u, melted the middle of the stack at 5000 K, held it at 3200 K for 4.5 ps, cooled it to 1400 K in 9 ps and then to 100 K, and relaxed it. r²SCAN in our DFT code at 500 eV (PAW, Γ point, dipole correction) then relaxed it for up to 12 steps, towards 0.12 eV/Å. Atoms tagged 0 stayed where the potentials put them, and those tagged 2 moved as one body. The undoped stacks' and crystalline oxides' values were calculated beforehand in our DFT code, with the same PAW files. A threshold shift is the vacuum step of a blank, which is the same stack with a layer of HfO₂, less this stack's. The learned potential is poor for open 4f shells, so it melted Y in place of Ho, and only the DFT relaxation tells the two apart. There Ho is trivalent, with its 4f electrons held in the core, so their levels are left out of the gap. The blank's layer has as many cations as this one. What HSE06 adds to the blank is taken from a blank with eight. No cell was tested for whether bonds still join the silica to the hafnia.", "check_against_measurements": "At this dose the method failed its check. With La, Al and Y, mean shifts from the blank were 0.37 V off, where predicting no shift gives 0.29, though the three came out in the measured order. From the stack with no layer, which wasn't the check's zero, they were 0.20 V off. The measured values were interpolated or scaled from other doses, and the other elements and quantities are unchecked at this one. No measured shift was compared for Ho.", "limits": "There is no silicon channel, gate metal or fixed charge, and the layer was put at the interface by hand. The potentials have no explicit long-range electrostatics. PET-MAD's energies favour large dipoles more than r²SCAN's do, so it probably exaggerates differences between layers. The slab's free faces can set its gap. The melt's height is fixed by an assumed volume for each oxide, which the added thickness mostly repeats.", "note": "This is one small glass. Its step scatters from glass to glass by 0.6 to 1.2 V, depending on the layer, so only the mean of many is a prediction. A state's shares are as our DFT code divides it among the atoms, and another division would give other shares.", "caution": "Some of these results are doubtful; see the notes after them.", "zero_of_the_shifts": "The blank only adds HfO₂ to HfO₂, which should shift nothing, yet its vacuum step lies 0.41 ± 0.05 V from that of the stack with no layer, for an unknown cause. So the zero of these shifts is unsure by about that much, and those from the blank were mostly more negative than the measured ones.", "threshold_shift_of_all_cells_V": {"mean": -0.715, "standard_error": 0.075, "cells": 128, "mean_from_the_stack_with_no_layer": -0.305}, "r2SCAN": {"vacuum_step_hafnia_less_silica_eV": 0.338, "slab_gap_eV": 3.699, "highest_filled_state_shares": {"O": 0.95, "Si": 0.0, "Hf": 0.04, "Ho": 0.0}, "lowest_empty_state_shares": {"O": 0.69, "Si": 0.17, "Hf": 0.0, "Ho": 0.13}, "threshold_shift_V": -2.589, "largest_force_left_eV_per_angstrom": 0.202, "dopants": {"Ho": {"effective_coordination_number": 4.94, "oxygen_bond_angstrom": 2.24, "share_of_its_oxygens_on_Si": 0.56, "share_of_its_oxygens_on_Hf": 0.33}}, "Si_O_Si_bridges": 38, "oxygens_on_one_Si": 20, "O_O_bonds": 0}, "structure_from_the_learned_potentials": {"cell_angstrom": [10.5, 10.5, 30.0], "elements": "O O O O O Si Si Si Si O Si Si O O O O O O O O Si Si O O Si Si O O O O Si O O Si Si O O Si O O Si Si Si Si O Si O O O O O O Si Si O O O Si O O O O O Si O O O O O Si O O Hf O Hf Hf Hf Hf O O O O O O O O O O O Hf O O O O O O O O O O O O O O Hf Hf Hf O O O O O Hf Hf Hf O O O O O Hf Hf Hf Hf Hf Hf O Hf O Hf Hf O O O O O Hf Hf O O Hf O O O Ho O Ho Ho O Ho O Ho O O O O O Ho O O Ho O O O O Ho O Ho O O Ho Ho Ho O", "tags": "011010011110010011100101011000111100001111111011100001110000000000111001221111211121211221222121121212211212212121211212122122221122111121222112111111111111111111111111111111", "positions_angstrom": [[1.5, 6.109, 8.385], [8.286, 4.324, 10.38], [8.165, 1.641, 11.91], [9.453, 1.032, 5.058], [9.94, 4.942, 12.336], [4.208, 8.184, 6.063], [9.647, 2.476, 5.853], [9.387, 5.146, 13.975], [0.421, 8.45, 11.238], [4.099, 9.682, 10.761], [7.147, 4.024, 9.276], [3.072, 6.487, 8.251], [7.533, 4.379, 7.754], [1.362, 7.32, 11.965], [8.498, 3.562, 5.439], [2.8, 2.696, 7.377], [2.14, 1.701, 9.639], [0.457, 3.833, 10.119], [5.329, 1.53, 14.674], [9.347, 2.106, 7.416], [7.524, 4.675, 6.168], [9.782, 4.82, 10.696], [7.769, 8.031, 7.497], [3.19, 4.016, 10.036], [6.704, 9.218, 7.526], [0.229, 7.03, 8.75], [0.784, 10.331, 17.575], [3.265, 4.152, 5.293], [8.193, 6.123, 5.783], [9.105, 8.671, 5.257], [1.901, 3.119, 10.45], [1.861, 3.009, 12.07], [8.928, 0.665, 9.597], [4.967, 6.242, 13.082], [9.963, 10.041, 5.569], [0.976, 9.902, 5.05], [5.645, 8.907, 6.341], [2.952, 1.328, 8.242], [6.411, 0.287, 10.576], [8.661, 3.869, 14.698], [6.958, 8.556, 17.534], [4.292, 0.27, 14.81], [7.674, 1.362, 10.431], [4.355, 5.098, 10.324], [9.349, 8.469, 11.512], [2.338, 2.895, 5.82], [3.512, 6.875, 13.405], [3.764, 6.51, 9.749], [5.776, 4.768, 9.658], [3.351, 7.867, 7.416], [0.69, 3.065, 5.688], [9.98, 10.101, 7.191], [4.397, 5.188, 5.931], [5.08, 10.261, 9.677], [5.877, 9.051, 8.916], [4.555, 5.118, 11.939], [5.934, 4.643, 5.728], [2.359, 10.478, 5.665], [3.961, 5.355, 7.499], [3.424, 9.337, 5.243], [2.252, 0.192, 7.297], [2.692, 1.472, 5.07], [4.458, 0.77, 8.505], [8.807, 7.499, 6.39], [10.143, 7.243, 7.253], [4.354, 6.725, 5.316], [0.634, 8.358, 9.578], [9.835, 6.172, 9.799], [6.958, 2.435, 9.458], [9.003, 0.622, 7.973], [7.481, 0.161, 7.543], [4.84, 9.214, 14.773], [3.937, 4.976, 24.521], [5.087, 3.225, 24.946], [8.236, 8.477, 20.815], [5.239, 3.403, 18.723], [0.219, 6.685, 19.557], [0.219, 10.316, 19.579], [10.337, 3.235, 24.95], [9.262, 6.693, 20.946], [4.073, 3.3, 20.636], [1.563, 3.297, 21.282], [2.645, 3.233, 24.897], [9.319, 3.222, 21.153], [5.408, 4.977, 23.132], [6.575, 1.733, 19.361], [6.748, 6.775, 21.29], [5.407, 8.478, 23.13], [10.334, 10.234, 24.945], [5.456, 0.006, 19.477], [7.892, 10.232, 24.896], [7.934, 8.482, 22.938], [5.408, 1.48, 23.127], [4.149, 5.302, 19.003], [2.642, 10.23, 24.893], [9.233, 10.229, 21.04], [9.29, 4.743, 19.19], [2.686, 1.485, 22.938], [9.501, 1.524, 19.283], [2.685, 8.484, 22.933], [8.232, 8.568, 16.539], [5.084, 10.229, 24.943], [5.082, 6.727, 24.945], [2.13, 7.458, 16.403], [5.474, 6.7, 19.657], [1.273, 10.235, 23.42], [2.986, 1.59, 20.826], [7.936, 4.981, 22.94], [10.333, 6.731, 24.946], [4.386, 8.508, 19.142], [7.89, 6.735, 24.896], [3.46, 0.261, 16.233], [6.526, 3.229, 23.42], [8.058, 1.57, 20.801], [1.276, 3.235, 23.422], [1.497, 10.183, 21.21], [4.049, 6.772, 21.086], [7.937, 1.484, 22.939], [6.736, 10.157, 21.095], [7.894, 3.232, 24.897], [2.91, 5.022, 20.754], [3.935, 8.478, 24.518], [9.185, 8.482, 24.524], [8.012, 4.873, 20.849], [6.522, 6.729, 23.421], [9.188, 4.981, 24.524], [2.641, 6.734, 24.889], [3.94, 1.478, 24.521], [9.652, 8.555, 19.132], [0.185, 3.245, 19.649], [6.524, 10.23, 23.42], [0.157, 8.484, 23.134], [1.51, 6.705, 21.269], [6.846, 3.242, 21.388], [10.328, 6.317, 17.466], [10.085, 0.981, 14.331], [9.189, 1.484, 24.525], [2.899, 8.505, 20.774], [0.158, 1.488, 23.134], [2.686, 4.979, 22.936], [1.271, 6.733, 23.417], [0.401, 3.358, 17.395], [4.011, 10.304, 20.968], [0.156, 4.983, 23.132], [1.763, 5.198, 16.677], [7.097, 8.076, 19.1], [0.07, 8.409, 16.852], [1.143, 1.096, 13.001], [3.73, 3.372, 17.238], [3.89, 8.592, 16.847], [6.125, 9.943, 17.609], [6.899, 7.762, 14.744], [6.601, 4.978, 19.384], [0.362, 5.321, 14.706], [3.09, 0.279, 13.655], [1.606, 8.276, 19.242], [5.93, 7.438, 12.52], [4.972, 3.702, 15.43], [1.475, 5.001, 19.279], [2.927, 4.441, 14.872], [7.348, 8.915, 11.702], [5.676, 5.62, 14.377], [1.531, 1.604, 19.421], [1.169, 9.816, 11.788], [5.912, 7.452, 16.878], [1.918, 5.27, 13.161], [7.488, 9.658, 13.639], [2.18, 1.645, 17.355], [8.539, 6.495, 14.152], [4.056, 1.371, 18.922], [8.054, 1.25, 14.025], [3.136, 8.825, 12.463], [8.831, 4.351, 17.045], [6.516, 3.677, 17.065]]}, "structure_after_r2SCAN": {"cell_angstrom": [10.5, 10.5, 30.0], "elements": "O O O O O Si Si Si Si O Si Si O O O O O O O O Si Si O O Si Si O O O O Si O O Si Si O O Si O O Si Si Si Si O Si O O O O O O Si Si O O O Si O O O O O Si O O O O O Si O O Hf O Hf Hf Hf Hf O O O O O O O O O O O Hf O O O O O O O O O O O O O O Hf Hf Hf O O O O O Hf Hf Hf O O O O O Hf Hf Hf Hf Hf Hf O Hf O Hf Hf O O O O O Hf Hf O O Hf O O O Ho O Ho Ho O Ho O Ho O O O O O Ho O O Ho O O O O Ho O Ho O O Ho Ho Ho O", "tags": "011010011110010011100101011000111100001111111011100001110000000000111001221111211121211221222121121212211212212121211212122122221122111121222112111111111111111111111111111111", "positions_angstrom": [[1.5, 6.109, 8.385], [8.11, 4.402, 10.377], [8.29, 1.586, 11.874], [9.453, 1.032, 5.058], [9.892, 4.955, 12.134], [4.208, 8.184, 6.063], [9.647, 2.476, 5.853], [9.416, 4.81, 13.732], [0.28, 8.433, 11.208], [4.085, 9.668, 10.745], [7.073, 3.965, 9.23], [3.072, 6.487, 8.251], [7.533, 4.379, 7.754], [1.223, 7.352, 11.973], [8.498, 3.562, 5.439], [2.8, 2.696, 7.377], [2.098, 1.688, 9.609], [0.267, 3.71, 9.922], [5.246, 1.616, 14.203], [9.347, 2.106, 7.416], [7.524, 4.675, 6.168], [9.668, 4.768, 10.535], [7.769, 8.031, 7.497], [2.989, 4.073, 9.969], [6.704, 9.218, 7.526], [0.216, 7.013, 8.731], [0.786, 10.57, 17.115], [3.265, 4.152, 5.293], [8.193, 6.123, 5.783], [9.105, 8.671, 5.257], [1.744, 3.115, 10.365], [1.646, 3.085, 11.971], [8.949, 0.574, 9.59], [4.999, 6.212, 12.818], [9.963, 10.041, 5.569], [0.976, 9.902, 5.05], [5.645, 8.907, 6.341], [2.952, 1.328, 8.242], [6.381, 0.344, 10.57], [8.75, 3.42, 14.214], [6.944, 8.82, 17.012], [4.102, 0.472, 14.359], [7.722, 1.319, 10.425], [4.278, 5.002, 10.24], [9.206, 8.332, 11.422], [2.338, 2.895, 5.82], [3.573, 6.929, 12.933], [3.788, 6.48, 9.731], [5.605, 4.533, 9.48], [3.351, 7.867, 7.416], [0.69, 3.065, 5.688], [9.98, 10.101, 7.191], [4.397, 5.188, 5.931], [5.068, 10.275, 9.686], [5.895, 9.069, 8.929], [4.613, 4.942, 11.821], [5.934, 4.643, 5.728], [2.359, 10.478, 5.665], [3.961, 5.355, 7.499], [3.424, 9.337, 5.243], [2.252, 0.192, 7.297], [2.692, 1.472, 5.07], [4.458, 0.77, 8.505], [8.807, 7.499, 6.39], [10.143, 7.243, 7.253], [4.354, 6.725, 5.316], [0.572, 8.333, 9.562], [9.765, 6.107, 9.655], [7.082, 2.371, 9.383], [9.003, 0.622, 7.973], [7.481, 0.161, 7.543], [4.466, 9.374, 14.147], [3.856, 5.245, 23.97], [5.006, 3.494, 24.395], [8.181, 8.733, 20.289], [5.247, 3.657, 18.225], [0.177, 6.937, 19.05], [0.116, 10.628, 19.059], [10.256, 3.503, 24.399], [9.194, 6.951, 20.423], [3.993, 3.56, 20.082], [1.505, 3.565, 20.758], [2.564, 3.501, 24.346], [9.235, 3.498, 20.62], [5.327, 5.245, 22.581], [6.471, 1.972, 18.845], [6.678, 7.044, 20.738], [5.326, 8.746, 22.579], [10.253, 10.502, 24.394], [5.388, 0.225, 18.946], [7.811, 10.501, 24.345], [7.853, 8.75, 22.387], [5.327, 1.748, 22.576], [4.035, 5.627, 18.397], [2.562, 10.498, 24.342], [9.148, 10.505, 20.511], [9.244, 5.024, 18.649], [2.606, 1.753, 22.387], [9.414, 1.803, 18.745], [2.604, 8.752, 22.382], [8.259, 8.656, 16.084], [5.003, 10.497, 24.392], [5.001, 6.995, 24.394], [2.097, 7.679, 15.782], [5.4, 6.973, 19.108], [1.192, 10.503, 22.869], [2.942, 1.823, 20.305], [7.855, 5.249, 22.39], [10.252, 6.999, 24.395], [4.347, 8.79, 18.582], [7.81, 7.004, 24.345], [3.46, 0.433, 15.867], [6.445, 3.497, 22.87], [7.969, 1.839, 20.262], [1.195, 3.504, 22.871], [1.424, 10.396, 20.637], [3.99, 7.034, 20.547], [7.856, 1.752, 22.388], [6.665, 10.414, 20.551], [7.813, 3.501, 24.346], [2.866, 5.278, 20.234], [3.854, 8.746, 23.968], [9.104, 8.75, 23.973], [7.937, 5.154, 20.303], [6.441, 6.997, 22.87], [9.108, 5.249, 23.974], [2.56, 7.002, 24.338], [3.859, 1.747, 23.97], [9.65, 8.805, 18.627], [0.136, 3.501, 19.162], [6.443, 10.498, 22.869], [0.076, 8.752, 22.583], [1.444, 6.989, 20.73], [6.755, 3.522, 20.818], [10.425, 6.537, 16.959], [9.949, 0.58, 14.257], [9.108, 1.752, 23.974], [2.825, 8.753, 20.219], [0.078, 1.756, 22.583], [2.605, 5.247, 22.385], [1.19, 7.001, 22.866], [0.486, 3.596, 16.962], [3.958, 10.528, 20.471], [0.076, 5.251, 22.581], [1.949, 5.385, 16.42], [7.044, 8.33, 18.572], [0.115, 8.668, 16.383], [0.78, 1.135, 12.797], [3.675, 3.56, 16.812], [3.808, 8.782, 16.338], [6.201, 10.246, 17.064], [7.044, 7.557, 14.444], [6.507, 5.259, 18.848], [0.358, 5.029, 14.486], [2.795, 0.606, 13.346], [1.634, 8.398, 18.606], [6.146, 7.204, 12.229], [4.943, 3.745, 15.021], [1.431, 5.24, 18.789], [3.001, 4.704, 14.572], [7.221, 8.865, 11.478], [5.654, 5.696, 14.185], [1.445, 1.858, 18.948], [0.966, 9.837, 11.69], [5.855, 7.752, 16.349], [1.888, 5.341, 12.945], [7.354, 9.539, 13.408], [2.175, 1.851, 16.932], [8.538, 6.012, 14.385], [3.938, 1.532, 18.426], [7.965, 1.103, 13.988], [2.969, 8.956, 12.433], [9.136, 4.72, 16.505], [6.412, 3.826, 16.584]]}, "notes_on_the_results": {"known_limit": "Where our DFT code holds a lanthanide's 4f shell in the core, it uses pslibrary's PAW files with an added f projector. That projector was set by agreement with VASP, so a repeat in VASP isn't wholly independent. "}, "run_times": ["melt and quench of 2 cells with the learned potential PET-MAD, 64 runs (174 atoms): 2,765 to 5,926 s each on 4 vCPUs (AMD EPYC, Intel Xeon).", "r²SCAN relaxation in our DFT code, 128 runs (174 atoms): 174 to 1,104 s each on 16 vCPUs (AMD EPYC, Intel Xeon).", "HSE06 single point in our DFT code, 4 runs (174 atoms): 585 to 1,023 s each on 16 vCPUs (AMD EPYC, Intel Xeon)."]}